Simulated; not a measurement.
{"formula": "SrNi4C2", "space_group": "Cmmm", "property": "optical response and colour of a metal", "method": {"name": "r²SCAN", "program": "dft", "known_error": "In our tests on 21 metals, its reflectance near 633 nm missed the measured one by 4 percentage points in the median, but by 19 to 28 in copper, TiN and AuAl₂, and in an earlier test by 38 in VN."}, "notes": ["The spectrum is that of independent particles, without local fields or spin–orbit coupling. The free electrons' damping isn't calculated, but taken as 0.1 eV. The transitions between bands are smeared by 0.1 eV, and their lifetimes, which would smooth peaks and dips, are left out.", "A reflectance is a flat surface's at normal incidence, and the colour is that of its mirror reflection in daylight. They and ε are means over polarisations. The film is free-standing and has that mean ε, and the sunlight is AM1.5G. The sphere is far smaller than the wavelength, and a value for a range is a mean over photon energy. The dip is the lowest clear local minimum from 390 to 750 nm, and its place is only rough.", "The lowest plasmon is taken as the first energy at which ε₁ rises through zero with an ε₂ under 2, or under 5 if that zero is sharp. The strongest peak of energy loss can lie far higher. Over 8 eV ε₁ often grazes zero, so the plasmon can be many eV wide, and another zero could have counted. Its energy hasn't been tested against measurement."], "structure": {"cell": {"a": 3.521, "b": 13.766, "c": 3.536}, "sites": [["Sr", "2a", 0, 0, 0], ["Ni", "4i", 0, 0.318, 0], ["Ni", "4j", 0, 0.1839, 0.5], ["C", "4j", 0, 0.3654, 0.5]], "relaxed_in": "r²SCAN", "starting_structure": "a calculated one from the Alexandria database"}, "values": {"unscreened_plasma_energy_of_free_electrons_eV": 3.26, "least_unscreened_plasma_energy_over_polarisations_eV": 2.17, "polarisation_of_plasmon_and_onset": "along a", "lowest_plasmon_eV": 14.33, "interband_onset_eV": null, "reflectance_percent": {"450 nm": 49, "550 nm": 45, "633 nm": 45, "650 nm": 46}, "permittivity_at_633_nm": {"ε1": 0.17, "ε2": 13}, "dip_in_reflectance": {"wavelength_nm": 570, "reflectance_percent": 44}, "interband_ε2": {"0.5 eV": 38, "0.75 eV": 43, "1 eV": 41, "1.25 eV": 29, "1.5 eV": 18, "2 eV": 13, "3 eV": 11, "5 eV": 3.7}, "colour_CIELAB": {"L*": 73, "a*": 0, "b*": -4, "C*": 4}, "sunlight_absorbed_by_an_opaque_piece_percent": 46, "daylight_through_a_10_nm_film_percent": 31, "width_of_hyperbolic_range_eV": 0.0, "absorption_of_a_small_sphere_in_water_um2_per_um3": {"400 to 700 nm": 17, "700 to 1350 nm": 6.4}, "mean_interband_ε2_from_800_to_2500_nm": 35}, "ground_state": {"method": "r²SCAN", "program": "dft", "energy_above_hull_meV_per_atom": 119, "magnetic_order": "none"}, "notes_on_the_results": {"notes": ["The free electrons' plasma energy is 3.26 eV (4.1 along a, 2.2 along b and 3.2 along c). The plasmon is given for light polarised along a, where the crystal conducts best. That polarisation's ε₁ first rises through zero at 2.23 eV, but with an ε₂ of 14 that is too damped to count as a plasmon. The lowest zero that is sharp, or has little loss, is the plasmon at 14.33 eV.", "Up to 8 eV, the mean ε₂ of the transitions between bands has a local peak of 43 at 0.7 eV. For light polarised along a, the ε₂ of the transitions between bands is already over 1 at 0.3 eV, the lowest energy that is looked at, so no onset is given. A clear window, in which it stays under 1 just above the plasmon, is looked for only where the plasmon lies under 5 eV.", "At 633 nm, by axis, ε is −4.1 + 15i along a, 4.3 + 7.2i along b and 0.36 + 16i along c. Depending on the polarisation, it reflects 55% along a, 30% along b and 50% along c, a contrast of 25 points.", "Between 0.5 and 5 eV, a small sphere of it in water absorbs with its most prominent peak at 4.21 eV, where its cross-section for each volume is 87 μm² per μm³ and ε is −3.3 + 3.7i for the polarisation that absorbs most. The sphere's plasmon needs ε₁ near −3.5 and a small ε₂.", "From 2.29 eV to 5.22 eV, ε₁ is negative for one polarisation and positive for another, and that is the widest of several such stretches. But to count as hyperbolic it has to be larger in size than ε₂ in both, and no such range is 0.05 eV wide. Within that stretch it comes nearest at 3.52 eV, where ε is −5.1 + 7.6i along a, 4.6 + 5.9i along b and −7.4 + 8.9i along c."]}, "run_times": {"this_property": ["r²SCAN single point with independent-particle optics (7 atoms, 672 k-points, 336-point k-mesh for the optics, 99 bands, k·p interpolation between the k-points): 58 s on 4 vCPUs (AMD EPYC)."]}}